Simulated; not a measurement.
{"formula": "Mg2IrCu", "space_group": "P4/mmm", "property": "optical response and colour of a metal", "method": {"name": "r²SCAN", "program": "dft", "known_error": "In our tests on 21 metals, its reflectance near 633 nm missed the measured one by 4 percentage points in the median, but by 19 to 28 in copper, TiN and AuAl₂, and in an earlier test by 38 in VN."}, "notes": ["The spectrum is that of independent particles, without local fields or spin–orbit coupling. The free electrons' damping isn't calculated, but taken as 0.1 eV. The transitions between bands are smeared by 0.1 eV, and their lifetimes, which would smooth peaks and dips, are left out.", "A reflectance is a flat surface's at normal incidence, and the colour is that of its mirror reflection in daylight. They and ε are means over polarisations. The film is free-standing and has that mean ε, and the sunlight is AM1.5G. The sphere is far smaller than the wavelength, and a value for a range is a mean over photon energy.", "r²SCAN puts the filled d bands of Cu too high, so any transitions from them begin too low, in a true metal by some tenths of an eV.", "The lowest plasmon is taken as the first energy at which ε₁ rises through zero with an ε₂ under 2, or under 5 if that zero is sharp. The strongest peak of energy loss can lie far higher. Over 8 eV ε₁ often grazes zero, so the plasmon can be many eV wide, and another zero could have counted. Its energy hasn't been tested against measurement."], "caution": "The crystal's structure or ground state is in some doubt; see the notes after the results.", "values": {"unscreened_plasma_energy_of_free_electrons_eV": 5.49, "least_unscreened_plasma_energy_over_polarisations_eV": 5.4, "polarisation_of_plasmon_and_onset": "none, as they are those of the mean ε", "lowest_plasmon_eV": 15.44, "interband_onset_eV": null, "reflectance_percent": {"450 nm": 55, "550 nm": 63, "633 nm": 70, "650 nm": 71}, "permittivity_at_633_nm": {"ε1": -14, "ε2": 19}, "interband_ε2": {"0.5 eV": 47, "0.75 eV": 41, "1 eV": 42, "1.25 eV": 24, "1.5 eV": 30, "2 eV": 17, "3 eV": 11, "5 eV": 4.5}, "plasmonic_quality_−ε1/ε2_at_633_nm": 0.78, "colour_CIELAB": {"L*": 83, "a*": 3, "b*": 8, "C*": 8}, "sunlight_absorbed_by_an_opaque_piece_percent": 33, "daylight_through_a_10_nm_film_percent": 28, "width_of_hyperbolic_range_eV": 0.0, "absorption_of_a_small_sphere_in_water_um2_per_um3": {"400 to 700 nm": 19, "700 to 1350 nm": 4.1}, "mean_interband_ε2_from_800_to_2500_nm": 36}, "structure": {"cell": {"a": 3.175, "c": 5.915}, "sites": [["Mg", "2g", 0, 0, 0.2426], ["Ir", "1c", 0.5, 0.5, 0], ["Cu", "1d", 0.5, 0.5, 0.5]], "relaxed_in": "r²SCAN", "starting_structure": "a calculated one from the Open Quantum Materials Database"}, "ground_state": {"method": "r²SCAN", "program": "dft", "energy_above_hull_meV_per_atom": 55, "magnetic_order": "none"}, "notes_on_the_results": {"notes": ["The free electrons' plasma energy is 5.49 eV (5.4 across c and 5.7 along c). The mean ε₁ first rises through zero at 7.82 eV, but with an ε₂ of 2.9 that is too damped to count as a plasmon. With such a loss a zero counts only if its width is under a fifth of its energy, and this one's width is more than that energy. The lowest zero that is sharp, or has little loss, is the plasmon at 15.44 eV.", "Up to 8 eV, the mean ε₂ of the transitions between bands has a local peak of 32 at 1.6 eV. It is already over 1 at 0.3 eV, the lowest energy that is looked at, so no onset is given. A clear window, in which it stays under 1 just above the plasmon, is looked for only where the plasmon lies under 5 eV.", "At 633 nm, depending on the polarisation, it reflects 72% across c and 66% along c, a contrast of 6 points.", "The absorption of a small sphere of it in water has no strong, clear peak between 0.5 and 5 eV, but rises to 114 μm² per μm³ by 5 eV. The sphere's plasmon needs ε₁ near −3.5 and a small ε₂.", "From 7.31 eV to 8 eV, the highest that is looked at, ε₁ is negative for one polarisation and positive for another, and that is the widest of several such stretches. But to count as hyperbolic it has to be larger in size than ε₂ in both, and no such range is 0.05 eV wide. Within that stretch it comes nearest at 7.93 eV, where ε is 0.25 + 2.9i across c and −0.24 + 2.7i along c.", "The remaining notes are on the crystal's structure and ground state.", "Another structure of this formula, one built by analogy in space group Fm-3m, lies 21 meV per atom below the crystal."]}, "run_times": {"this_property": ["r²SCAN single point with independent-particle optics (4 atoms, 968 k-points, 484-point k-mesh for the optics, 53 bands, k·p interpolation between the k-points): 47 s on 4 vCPUs (Intel Xeon)."]}}